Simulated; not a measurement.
{"formula": "SrO2", "space_group": "C2/c", "property": "Raman spectrum", "method": {"name": "harmonic modes at Γ, from force constants, Born charges and Raman tensors by perturbation theory in r²SCAN, with Placzek's formula for a powder's areas at 532 nm and 300 K, off resonance", "program": "The DFT code, with our own scripts for the modes, their symmetries and their areas", "known_error": "In our tests on 40 insulators, half of 110 measured Raman lines were met within 1.4%, and nine in ten within 7%; the line of largest area was the one that is measured strongest in 8 of 10 crystals (whose spectra we took from memory), and no efficiency was set against a measured one."}, "notes": ["Strongest means of largest area. Widths aren't calculated, and a narrow line may stand taller.", "Only a few kinds of bond are examined in naming a mode's motion, so it may also stretch others.", "The remaining notes are on the crystal's structure and ground state.", "The gap in r²SCAN is typically 20 to 30% too narrow, by our tests."], "caution": "Some of these results are doubtful; see the notes after them.", "structure": {"cell": {"a": 7.241, "b": 3.811, "c": 7.443, "beta": 118.89}, "sites": [["Sr", "4e", 0, 0.1621, 0.25], ["O", "8f", 0.2347, 0.1639, 0.082]], "relaxed_in": "r²SCAN", "starting_structure": "a calculated one from the Open Quantum Materials Database"}, "values": {"lines_allowed_by_symmetry": 9, "strongest_line_cm-1": 887, "strongest_line_percent_of_area": 37, "strongest_line_efficiency_1e-9_per_cm_per_sr": 220, "total_efficiency_1e-9_per_cm_per_sr": 590, "lines": [{"frequency_cm-1": 107, "symmetry": "Ag", "area_percent_of_strongest": 15, "kinetic_energy_and_motion": "Sr 93%"}, {"frequency_cm-1": 109, "symmetry": "Bg", "area_percent_of_strongest": 10, "kinetic_energy_and_motion": "Sr 86%"}, {"frequency_cm-1": 191, "symmetry": "Bg", "area_percent_of_strongest": 7, "kinetic_energy_and_motion": "Sr 65%, O 35%"}, {"frequency_cm-1": 246, "symmetry": "Bg", "area_percent_of_strongest": 27, "kinetic_energy_and_motion": "O 53%, Sr 47%"}, {"frequency_cm-1": 268, "symmetry": "Ag", "area_percent_of_strongest": 19, "kinetic_energy_and_motion": "O 93%; turns O₂ groups"}, {"frequency_cm-1": 313, "symmetry": "Bg", "area_percent_of_strongest": "<1", "kinetic_energy_and_motion": "O 98%; turns O₂ groups"}, {"frequency_cm-1": 321, "symmetry": "Ag", "area_percent_of_strongest": 3, "kinetic_energy_and_motion": "O 100%; turns O₂ groups"}, {"frequency_cm-1": 870, "symmetry": "Bg", "area_percent_of_strongest": 87, "kinetic_energy_and_motion": "O 100%; stretches O–O"}, {"frequency_cm-1": 887, "symmetry": "Ag", "area_percent_of_strongest": 100, "kinetic_energy_and_motion": "O 100%; stretches O–O"}], "optical_modes_by_where_symmetry_allows_them": {"Raman": "4Ag + 5Bg", "infrared": "3Au + 3Bu"}, "mean_electronic_permittivity": 3.09}, "ground_state": {"method": "r²SCAN", "program": "dft", "energy_above_hull_meV_per_atom": 6, "magnetic_order": "none"}, "notes_on_the_results": {"notes": ["The line at 870 cm⁻¹ is 87% as strong as the strongest, so a small error could make them change places.", "In the vibration at 887 cm⁻¹, with the largest move of an atom taken as 0.1 Å, the first-order changes of length include +0.20 Å for O–O (1.49 Å long) and −0.08 to +0.03 Å for Sr–O (2.55 to 2.57 Å long, and changing most at 2.55).", "A separate calculation of its harmonic spectrum, by frozen waves, found no imaginary mode at its own wavevectors.", "The remaining notes are on the crystal's structure and ground state.", "The crystal lies 6 meV per atom above another structure of this formula, one from OQMD in space group C2/c too but with its atoms arranged differently."]}, "run_times": {"this_property": ["r²SCAN DFPT Γ-point phonons, permittivity and Born charges with their ground state (6 atoms, 108 k-points, further k-points of its own for the field's response): 11 s on 16 vCPUs (AMD EPYC).", "r²SCAN DFPT Raman tensors and χ⁽²⁾ with their ground state (6 atoms, 48 k-points, 256-point k-mesh for the density and further k-points of its own for the field's response): 13 s on 16 vCPUs (AMD EPYC).", "Together these used 6.4 vCPU-minutes."]}}